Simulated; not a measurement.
{"material": "amorphous Fe₅₈B₃₅W₇", "nominal_atomic_percent": {"B": 35.0, "Fe": 58.0, "W": 7.0}, "how_its_cells_were_made": "The learned potential PET-OMat-S 1.0 cooled 4 melts of about 100 atoms (starting temperature 2500 to 2600 K) at 68 to 73 K/ps, with its pressure corrected to DFT's, to 45% of their starting temperature, and then to 300 K in a few ps. VASP, in r²SCAN at one k-point, with collinear spin from a ferromagnetic start, then relaxed each glass's atoms and volume at 0 K. So fast a quench leaves more disorder than a real glass has, and the composition may really crystallise or unmix.", "cell": "Number 4 of 4. One cell's values scatter about the glass's.", "atoms_in_the_cell": {"B": 36, "Fe": 59, "W": 7}, "structure": {"method": "A learned potential's quench, relaxed in r²SCAN by VASP.", "cubic_cell_side_angstrom": 10.003, "positions_angstrom": {"B": [[0.08, 2.47, 5.48], [5.35, 7.66, 7.84], [4.39, 6.35, 0.52], [1.57, 4.76, 4.75], [2.29, 8.12, 5.15], [9.72, 2.93, 8.71], [0.71, 8.03, 7.77], [0.06, 9.52, 8.26], [8.93, 4.61, 8.2], [3.09, 4.28, 4.08], [7.21, 6.01, 1.76], [7.2, 3.08, 1.25], [5.0, 0.62, 6.06], [6.7, 8.77, 8.19], [5.31, 1.52, 8.75], [7.84, 6.83, 0.28], [7.31, 9.94, 2.01], [6.03, 8.35, 3.6], [5.12, 7.08, 4.54], [9.07, 7.49, 3.17], [5.08, 4.16, 6.59], [8.46, 0.73, 0.74], [3.53, 3.04, 0.69], [1.46, 6.38, 0.25], [2.73, 9.28, 0.38], [6.06, 1.1, 2.15], [6.92, 4.62, 5.77], [4.13, 3.34, 5.22], [9.28, 7.41, 4.98], [4.14, 1.64, 4.89], [6.84, 4.26, 4.08], [9.93, 4.44, 1.71], [2.72, 4.35, 8.14], [0.32, 1.39, 2.23], [1.84, 1.75, 3.14], [2.18, 8.19, 6.9]], "Fe": [[9.94, 5.68, 3.88], [9.63, 6.63, 1.39], [8.45, 2.95, 7.02], [0.48, 0.76, 4.27], [0.99, 6.61, 5.94], [6.71, 4.39, 7.9], [3.86, 8.62, 3.82], [3.51, 1.06, 9.85], [9.28, 2.63, 0.8], [0.41, 3.27, 3.43], [2.87, 7.41, 1.58], [6.0, 8.71, 5.85], [8.51, 1.01, 5.74], [2.98, 4.99, 0.1], [5.86, 7.7, 9.94], [5.92, 6.25, 6.39], [2.02, 9.93, 2.18], [4.69, 9.65, 7.92], [9.67, 6.53, 8.7], [2.19, 2.6, 5.0], [6.72, 0.78, 7.33], [7.17, 2.56, 9.23], [0.52, 9.13, 5.96], [2.94, 9.99, 5.77], [1.06, 8.13, 3.55], [4.6, 3.47, 8.9], [1.68, 2.88, 1.4], [5.19, 6.73, 2.39], [4.05, 4.52, 2.19], [5.03, 5.0, 4.46], [3.54, 7.82, 9.18], [6.5, 0.16, 9.89], [8.61, 3.77, 4.84], [8.64, 5.73, 6.38], [8.74, 0.97, 8.58], [2.02, 6.34, 8.15], [0.6, 4.58, 9.74], [1.95, 2.64, 9.04], [0.97, 8.3, 9.98], [8.52, 8.29, 6.95], [8.24, 4.8, 0.16], [7.25, 6.65, 8.33], [3.8, 1.73, 2.63], [0.8, 1.39, 7.11], [1.68, 5.34, 2.21], [5.9, 4.84, 0.53], [4.57, 5.74, 8.33], [2.95, 6.4, 4.05], [8.11, 4.34, 2.51], [3.85, 7.34, 6.31], [5.35, 2.24, 0.72], [7.38, 7.98, 1.93], [2.18, 9.77, 8.22], [0.65, 0.67, 0.12], [8.45, 8.74, 9.65], [5.87, 2.99, 2.93], [5.63, 0.43, 4.05], [3.17, 4.95, 6.21], [9.51, 9.36, 2.02]], "W": [[6.22, 2.54, 5.48], [4.77, 9.38, 1.6], [7.28, 6.44, 4.15], [8.15, 1.65, 3.05], [0.82, 4.1, 6.93], [3.62, 2.12, 7.14], [8.1, 9.16, 4.21]]}}, "density": {"method": "The volume that VASP's r²SCAN gave after the learned potential's quench.", "known_error": "Against 31 measured amorphous metals it was 3% high on average, and its root-mean-square error in a change was 9%.", "g_per_cm3": 8.25}}